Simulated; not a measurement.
{"series": "Core levels after a step on several surfaces: HfCp₂Me₂ binds at X–H and loses Me as CH₄", "what_changes": "the surface", "about": "These values are gathered from the members' own records, and the series may have further members that aren't given here. A pair of members is compared in the methods that have both. The methods disagree on it if two put it in opposite orders, each by more than any stated margin, and it's otherwise too close to tell if one is within that margin. Signs are counted likewise. A percentage is null where the mean size is within the margin. Agreement between methods doesn't show that they're right.", "quantities": [{"quantity": "Hf 4f7/2 binding energy from the clean face's vacuum level, in eV", "methods_and_checks": ["Plane-wave PAW DFT in VASP 6.6.1, as the difference of total energies with and without a core hole, corrected on a surface for the hole's periodic images. Each functional takes the same structure, which r²SCAN+rVV10 in our DFT code relaxed, mostly from a learned potential's proposal. Each element's binding energies are tied to one measured line, so the functionals' agreement on their size shows little, and it's their changes between members that test them. The runs have a frozen core, and on our test molecules r²SCAN's 2p shifts of Al, Si, P and S were on average 6 to 7% larger than all-electron PySCF's, by up to 0.6 eV, and some metals' were off by as large a share or more. A small shift whose initial- and final-state parts nearly cancel can be off by a larger one. A member with unlike atoms of an element gives the sort that its note names. Unless the quantity names an element, that atom can be of another element from one member to the next, as the one that binds comes first. Outside metals each face has its own zero, its vacuum level, so a change of binding energy between faces includes that of their potentials, and spectra wouldn't show it as it stands. Members can differ in their site and coverage, and their own records have the known errors."], "members": [{"member": "hydroxylated monoclinic HfO₂(-111), with 2.3 terminal OH and 2.3 bridging OH per nm²", "note": "4f7/2 of Hf in C11H13Hf, bonded to 11 C, and to O of the surface; its sort is unchecked against measurements", "r²SCAN": 20.67, "HSE06": 20.54, "PBEsol": 20.41}, {"member": "α-cristobalite SiO₂(101) with 4.9 single silanols per nm²", "note": "4f7/2 of Hf in C11H13Hf, bonded to 11 C, and to O of the surface; its sort is unchecked against measurements", "r²SCAN": 21.5, "HSE06": 21.36, "PBEsol": 21.26}], "agreement": {"margin": 0.1, "all methods": {"on_each_member's_sign": {"agree": 2, "disagree": 0}, "on_each_pair's_order": {"agree": 1, "disagree": 0}}, "HSE06 against r²SCAN": {"on_each_member's_sign": {"agree": 2, "disagree": 0}, "on_each_pair's_order": {"agree": 1, "disagree": 0}, "mean_difference": -0.135, "mean_absolute_difference_as_percent_of_the_mean_size": 0.6, "mean_absolute_difference_in_changes_between_members_as_percent_of_their_mean_size": 1.2}, "PBEsol against r²SCAN": {"on_each_member's_sign": {"agree": 2, "disagree": 0}, "on_each_pair's_order": {"agree": 1, "disagree": 0}, "mean_difference": -0.25, "mean_absolute_difference_as_percent_of_the_mean_size": 1.2, "mean_absolute_difference_in_changes_between_members_as_percent_of_their_mean_size": 2.4}}}, {"quantity": "C 1s binding energy from the clean face's vacuum level, in eV", "methods_and_checks": ["Plane-wave PAW DFT in VASP 6.6.1, as the difference of total energies with and without a core hole, corrected on a surface for the hole's periodic images. Each functional takes the same structure, which r²SCAN+rVV10 in our DFT code relaxed, mostly from a learned potential's proposal. Each element's binding energies are tied to one measured line, so the functionals' agreement on their size shows little, and it's their changes between members that test them. The runs have a frozen core, and on our test molecules r²SCAN's 2p shifts of Al, Si, P and S were on average 6 to 7% larger than all-electron PySCF's, by up to 0.6 eV, and some metals' were off by as large a share or more. A small shift whose initial- and final-state parts nearly cancel can be off by a larger one. A member with unlike atoms of an element gives the sort that its note names. Unless the quantity names an element, that atom can be of another element from one member to the next, as the one that binds comes first. Outside metals each face has its own zero, its vacuum level, so a change of binding energy between faces includes that of their potentials, and spectra wouldn't show it as it stands. Members can differ in their site and coverage, and their own records have the known errors."], "members": [{"member": "hydroxylated monoclinic HfO₂(-111), with 2.3 terminal OH and 2.3 bridging OH per nm²", "note": "1s of C in C11H13Hf, bonded to 3 H and Hf; its sort is unchecked against measurements", "r²SCAN": 288.12, "HSE06": 288.18, "PBEsol": 288.19}, {"member": "α-cristobalite SiO₂(101) with 4.9 single silanols per nm²", "note": "1s of C in C11H13Hf, bonded to H, 2 C and Hf; its sort is unchecked against measurements", "r²SCAN": 290.17, "HSE06": 290.25, "PBEsol": 290.21}], "agreement": {"margin": 0.1, "all methods": {"on_each_member's_sign": {"agree": 2, "disagree": 0}, "on_each_pair's_order": {"agree": 1, "disagree": 0}}, "HSE06 against r²SCAN": {"on_each_member's_sign": {"agree": 2, "disagree": 0}, "on_each_pair's_order": {"agree": 1, "disagree": 0}, "mean_difference": 0.07, "mean_absolute_difference_as_percent_of_the_mean_size": 0.0, "mean_absolute_difference_in_changes_between_members_as_percent_of_their_mean_size": 1.0}, "PBEsol against r²SCAN": {"on_each_member's_sign": {"agree": 2, "disagree": 0}, "on_each_pair's_order": {"agree": 1, "disagree": 0}, "mean_difference": 0.055, "mean_absolute_difference_as_percent_of_the_mean_size": 0.0, "mean_absolute_difference_in_changes_between_members_as_percent_of_their_mean_size": 1.5}}}, {"quantity": "shift from the substrate's own line, of a surface atom that the species has changed, in eV", "methods_and_checks": ["Plane-wave PAW DFT in VASP 6.6.1, as the difference of total energies with and without a core hole, corrected on a surface for the hole's periodic images. Each functional takes the same structure, which r²SCAN+rVV10 in our DFT code relaxed, mostly from a learned potential's proposal. Each element's binding energies are tied to one measured line, so the functionals' agreement on their size shows little, and it's their changes between members that test them. The runs have a frozen core, and on our test molecules r²SCAN's 2p shifts of Al, Si, P and S were on average 6 to 7% larger than all-electron PySCF's, by up to 0.6 eV, and some metals' were off by as large a share or more. A small shift whose initial- and final-state parts nearly cancel can be off by a larger one. A member with unlike atoms of an element gives the sort that its note names. Unless the quantity names an element, that atom can be of another element from one member to the next, as the one that binds comes first. Outside metals each face has its own zero, its vacuum level, so a change of binding energy between faces includes that of their potentials, and spectra wouldn't show it as it stands. Members can differ in their site and coverage, and their own records have the known errors."], "members": [{"member": "hydroxylated monoclinic HfO₂(-111), with 2.3 terminal OH and 2.3 bridging OH per nm²", "note": "1s of surface O bonded to Hf, and to Hf of the species; its sort is unchecked against measurements", "r²SCAN": -0.6, "HSE06": -0.67, "PBEsol": -0.57}, {"member": "α-cristobalite SiO₂(101) with 4.9 single silanols per nm²", "note": "1s of surface O bonded to Si, and to Hf of the species; its sort is unchecked against measurements", "r²SCAN": -1.44, "HSE06": -1.48, "PBEsol": -1.32}], "agreement": {"margin": 0.1, "all methods": {"on_each_member's_sign": {"agree": 2, "disagree": 0}, "on_each_pair's_order": {"agree": 1, "disagree": 0}}, "HSE06 against r²SCAN": {"on_each_member's_sign": {"agree": 2, "disagree": 0}, "on_each_pair's_order": {"agree": 1, "disagree": 0}, "mean_difference": -0.055, "mean_absolute_difference_as_percent_of_the_mean_size": 5.4, "mean_absolute_difference_in_changes_between_members_as_percent_of_their_mean_size": 3.6}, "PBEsol against r²SCAN": {"on_each_member's_sign": {"agree": 2, "disagree": 0}, "on_each_pair's_order": {"agree": 1, "disagree": 0}, "mean_difference": 0.075, "mean_absolute_difference_as_percent_of_the_mean_size": 7.4, "mean_absolute_difference_in_changes_between_members_as_percent_of_their_mean_size": 10.7}}}]}